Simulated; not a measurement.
{"subject": "Diffusion of one Ir adatom at a close-packed step of Mo(110)", "series": ["Adatoms at a close-packed step of Mo(110), in which the adatom changes", "Ir adatoms at a close-packed step of metals' bcc (110) faces, in which the substrate's metal changes"], "substrate": "The cell has Mo₈₀ and one adatom, in 10.89 × 11.76 Å at 90°, and is 24.7 Å high. It was cut from the bcc crystal (a = 3.143 Å in r²SCAN+rVV10), with close-packed rows along x, and its lowest 40 atoms are held. The slab is the vicinal (5 4 1) face, whose straight steps have no kinks and lie only four or five rows apart. The clean slab was relaxed in each semilocal method, also from one random shake, which found nothing lower by over 0.02 eV. No other reconstruction was tried, whatever the real face does.", "method": {"r²SCAN+rVV10": "Plane-wave PAW in the DFT code, with a cutoff of 570 eV (the middle of a smooth one), 3 × 3 k-points centred on Γ, Gaussian smearing of 0.15 eV extrapolated to zero, and a dipole correction. Spin is collinear, with a free moment. Each site and saddle is converged to 0.03 eV/Å on DFT's own forces, and each saddle's DFT curvature along its path is negative or nearly zero, unless a doubt says otherwise. Forces had an SCF tolerance of 1e-6 eV an atom, which is looser than the default. Each energy had the default, and the program's search for lower electronic states. In a magnetic slab that search keeps the order of the slab's moments.", "PBEsol": "Converged in the same way at its own lattice constant (-0.4%), with a cutoff of 420 eV. Its points began at r²SCAN+rVV10's, and it had no search of its own for other sites or paths.", "RPBE": "Converged in the same way at its own lattice constant (+1.0%), with a cutoff of 420 eV. Its points began at r²SCAN+rVV10's, and it had no search of its own for other sites or paths.", "search": "The learned potential PET-MAD-S v1.6.0 and then PET-OMAD-S v1.0.0, corrected to this case's 37 r²SCAN+rVV10 points, proposed the structures. From 25 unlike places it found 4 sites and traced 5 paths between sites, and 1 exchange with one surface atom, of which DFT followed the lowest if it came within about 0.6 eV of the hops. Every energy here is DFT's, but which sites a saddle joins, and the stability of each point in other directions, rest on that corrected potential.", "left_out": "The energies have no zero-point or thermal part, and no spin–orbit coupling. The cell is neutral, and the surface has no defects but those named."}, "known_errors": ["Against 5 measured barriers along steps, r²SCAN+rVV10's median error is 35% (0.27 eV), and against 10 measured Ehrlich–Schwoebel barriers it is 0.15 eV (120% of their mean size), with 0.68 eV the worst. PBEsol's are 39% and 136%, and RPBE's 30% and 98%. Always guessing the median measured value would err by 18% and 0.05 eV (44%), so both miss our marks. It was noticed afterwards that one measured descent probably counts from a trap at the step's brink. Counted so, r²SCAN+rVV10's median error falls to 0.10 eV (85%), which still misses. Real steps have kinks, at which descent can be easier. On flat faces, mostly of metals, r²SCAN+rVV10's barriers have a median error of 26% against 87 measurements, which misses our mark of 20%.", "Against 26 measured adsorption energies of metal atoms, nearly all on metals, r²SCAN+rVV10's median error is 26% (0.53 eV; always guessing the measured median gives 15%), and it binds too strongly in 21. That misses our mark of 10%.", "A harder search from other starts, begun on another potential, was made for 7 random cases of this sort (1 slower one had not ended, and may do worse). It changed none of 27 barriers by over 0.03 eV, and 1 more had a value in only one of the searches. Rearranged structures are only met by chance, and it met one over 0.1 eV below the usual search's lowest in none of those cases.", "In 4 random cases at steps, one more layer with a finer k-mesh and more vacuum changed barriers by a mean of 0.02 eV (4% of their mean size) and at most 0.05 eV, and adsorption energies by a mean of 0.01 eV (1% or less of their mean size) and at most 0.01 eV. It changed one case's Ehrlich–Schwoebel barriers by more, from +0.09 to -0.06 eV by a hop, and from -0.07 to -0.16 by exchange. Wider terraces weren't tried. "], "meanings": "An adsorption energy is from the clean slab and the free atom, and is negative where the atom binds. The terrace's hop runs along the step, between the first and second rows behind the edge's own. A barrier for descending counts from the lowest site at the brink, or from the terrace's if the brink has none. An Ehrlich–Schwoebel barrier is the descent's saddle less that of the terrace's hop. In an exchange the adatom takes the place of an atom of the edge, and pushes it out to the step's foot. Exchange on the terrace and along the foot isn't covered, though on some (100) faces it is the terrace's easier move.", "doubts": ["Some of these results are doubtful; see the notes after them."], "energies_eV": {"barrier for hopping on the terrace": {"r²SCAN+rVV10": 0.865, "PBEsol": 0.862, "RPBE": 0.791}, "barrier for hopping along the step's foot": {"r²SCAN+rVV10": 0.688, "PBEsol": 0.672, "RPBE": 0.595}, "barrier for descending by a hop": {"r²SCAN+rVV10": 1.202, "PBEsol": 1.241, "RPBE": 1.006}, "Ehrlich–Schwoebel barrier, by a hop": {"r²SCAN+rVV10": 0.64, "PBEsol": 0.628, "RPBE": 0.459}, "barrier for descending by exchange": {"r²SCAN+rVV10": 0.907, "PBEsol": 0.85, "RPBE": 0.876}, "Ehrlich–Schwoebel barrier, by exchange": {"r²SCAN+rVV10": 0.344, "PBEsol": 0.236, "RPBE": 0.329}, "energy at the step's foot, from the terrace": {"r²SCAN+rVV10": -0.36, "PBEsol": -0.419, "RPBE": -0.218}, "adsorption energy at the step's foot": {"r²SCAN+rVV10": -7.765, "PBEsol": -8.537, "RPBE": -6.894}}, "agreement_between_methods": ["The barrier for hopping along the step's foot spans 0.093 eV among these 3 methods, or 14% of their mean size.", "The adsorption energy at the step's foot spans 1.643 eV among these 3 methods, or 21% of their mean size.", "Of descent by a hop and descent by exchange, descent by exchange is lower in r²SCAN+rVV10, PBEsol and RPBE.", "They agree on the sign of each energy that more than one of them gives."], "rates_per_second": {"about": "At 25, 100, 250 and 400 °C, for crossing one copy of that saddle from the site that its barrier counts from, by transition-state theory with no tunnelling or recrossing. Every method takes r²SCAN+rVV10's prefactors, which treat the adatom alone, on a held slab, as a quantum harmonic oscillator. The prefactors haven't been checked against measurements, and an error of 0.1 eV in a barrier changes a rate 49-fold at 25 °C and 5.6-fold at 400 °C.", "hopping on the terrace": {"prefactor": "1.2e12, 1.2e12, 1.2e12, 1.2e12 (from vibrations of 1.2, 2.9 and 5.0 THz at the site, and 2.9 and 5.0 THz across the saddle)", "r²SCAN+rVV10": "2.9e-3, 2.5e0, 5.5e3, 4.0e5", "PBEsol": "3.2e-3, 2.7e0, 5.9e3, 4.2e5", "RPBE": "5.1e-2, 2.5e1, 2.9e4, 1.4e6", "fastest_over_slowest": "18, 10, 5.2, 3.6"}, "hopping along the step's foot": {"prefactor": "2.0e12, 1.9e12, 1.9e12, 1.9e12 (from vibrations of 2.0, 2.3 and 4.2 THz at the site, and 2.3 and 4.3 THz across the saddle)", "r²SCAN+rVV10": "4.6e0, 9.9e2, 4.6e5, 1.4e7", "PBEsol": "8.5e0, 1.6e3, 6.5e5, 1.8e7", "RPBE": "1.7e2, 1.8e4, 3.6e6, 6.8e7", "fastest_over_slowest": "37, 18, 7.9, 5"}, "descending by a hop": {"prefactor": "1.4e12, 1.4e12, 1.4e12, 1.4e12 (from vibrations of 1.5, 2.7 and 4.8 THz at the site, and 2.7 and 5.2 THz across the saddle)", "r²SCAN+rVV10": "6.6e-9, 8.0e-5, 3.6e0, 1.4e3", "PBEsol": "1.5e-9, 2.4e-5, 1.5e0, 7.0e2", "RPBE": "1.4e-5, 3.6e-2, 2.8e2, 4.1e4", "fastest_over_slowest": "9.4e3, 1.5e3, 1.8e2, 57"}, "descending by exchange": {"prefactor": "1.2e12, 1.2e12, 1.2e12, 1.2e12 (assumed to be that for hopping on the terrace, so these rates may be tenfold off or more)", "r²SCAN+rVV10": "5.6e-4, 6.7e-1, 2.2e3, 1.9e5", "PBEsol": "5.1e-3, 3.9e0, 7.7e3, 5.2e5", "RPBE": "1.9e-3, 1.8e0, 4.3e3, 3.3e5", "fastest_over_slowest": "9.2, 5.9, 3.5, 2.7"}}, "sites_and_saddles_in_r²SCAN+rVV10": {"terrace site": {"nearest_neighbours_A": "1 Mo at 2.41, 1 Mo at 2.42, 1 Mo at 2.80, 1 Mo at 2.87", "distance_beyond_the_edge's_row_A": -3.73, "height_over_the_edge's_row_A": 1.91, "most_displaced_atom_of_the_slab": "Mo, by 0.11 Å", "adatom's_Bader_charge_e": -0.87, "adatom's_Hirshfeld_moment_muB": 0.0, "cell's_moment_muB": 0.97, "change_in_the_work_function_eV": -0.14, "atoms_around_the_adatom_A": "Ir 0.00 0.00 0.00; Mo -0.98 -1.62 -1.49; Mo 0.90 1.01 -2.00; Mo 1.81 -1.55 -1.48; Mo -1.86 0.95 -1.96; Mo -0.06 -0.74 -3.86; Mo -0.07 -4.03 -1.16"}, "saddle on the terrace": {"energy_over_the_terrace_site_eV": 0.865, "nearest_neighbours_A": "1 Mo at 2.37, 1 Mo at 2.38", "distance_beyond_the_edge's_row_A": -3.76, "height_over_the_edge's_row_A": 1.92, "most_displaced_atom_of_the_slab": "Mo, by 0.18 Å", "adatom's_Bader_charge_e": -0.86, "adatom's_Hirshfeld_moment_muB": -0.01, "cell's_moment_muB": 0.96, "change_in_the_work_function_eV": -0.07, "adatom's_rough_share_of_the_motion_along_the_path": 0.94, "atoms_around_the_adatom_A": "Ir 0.00 0.00 0.00; Mo -0.55 1.04 -2.06; Mo 0.51 -1.74 -1.54; Mo 2.21 0.89 -1.95; Mo -2.25 -1.54 -1.49; Mo 3.18 -1.61 -1.53; Mo -3.21 0.95 -2.00; Mo 1.32 -0.77 -3.87; Mo -1.41 -0.77 -3.87"}, "site at the brink": {"energy_over_the_terrace_site_eV": 0.303, "nearest_neighbours_A": "1 Mo at 2.43, 1 Mo at 2.45, 2 Mo at 2.77", "distance_beyond_the_edge's_row_A": -1.15, "height_over_the_edge's_row_A": 1.85, "most_displaced_atom_of_the_slab": "Mo, by 0.13 Å", "adatom's_Bader_charge_e": -0.89, "adatom's_Hirshfeld_moment_muB": -0.01, "cell's_moment_muB": 1.09, "change_in_the_work_function_eV": -0.07, "atoms_around_the_adatom_A": "Ir 0.00 0.00 0.00; Mo 0.98 1.10 -1.94; Mo -0.99 -1.57 -1.60; Mo 1.83 -1.39 -1.55; Mo -1.76 0.98 -1.90; Mo -0.05 -0.72 -3.80"}, "saddle of the descent by a hop": {"energy_over_the_terrace_site_eV": 1.506, "nearest_neighbours_A": "1 Mo at 2.35, 1 Mo at 2.37", "distance_beyond_the_edge's_row_A": 0.89, "height_over_the_edge's_row_A": 1.73, "most_displaced_atom_of_the_slab": "Mo, by 0.12 Å", "adatom's_Bader_charge_e": -0.74, "adatom's_Hirshfeld_moment_muB": 0.0, "cell's_moment_muB": 1.11, "change_in_the_work_function_eV": 0.04, "adatom's_rough_share_of_the_motion_along_the_path": 0.97, "atoms_around_the_adatom_A": "Ir 0.00 0.00 0.00; Mo 1.41 0.54 -1.80; Mo -1.47 0.54 -1.77; Mo 0.39 3.01 -2.27; Mo 0.39 -1.22 -3.57; Mo -0.53 1.31 -4.08"}, "saddle of the descent by exchange": {"energy_over_the_terrace_site_eV": 1.21, "nearest_neighbours_A": "1 Mo at 2.47, 1 Mo at 2.48, 1 Mo at 2.56, 1 Mo at 2.86", "distance_beyond_the_edge's_row_A": -0.86, "height_over_the_edge's_row_A": 1.34, "most_displaced_atom_of_the_slab": "Mo, by 1.20 Å, with its neighbours 1 Mo at 2.39, 1 Ir at 2.48, 1 Mo at 2.50, 1 Mo at 2.68 Å", "adatom's_Bader_charge_e": -0.95, "adatom's_Hirshfeld_moment_muB": 0.07, "cell's_moment_muB": 1.18, "change_in_the_work_function_eV": 0.04, "adatom's_rough_share_of_the_motion_along_the_path": 0.39, "atoms_around_the_adatom_A": "Ir 0.00 0.00 0.00; Mo -1.29 1.42 -1.55; Mo 0.05 -2.24 -1.07; Mo 1.52 1.42 -1.49; Mo 2.43 -1.03 -1.10; Mo -2.94 -1.06 -1.18; Mo 0.51 -0.40 -3.31; Mo -2.18 -0.32 -3.39"}, "site at the step's foot": {"energy_over_the_terrace_site_eV": -0.36, "nearest_neighbours_A": "1 Mo at 2.44, 1 Mo at 2.56, 1 Mo at 2.63, 1 Mo at 2.72", "distance_beyond_the_edge's_row_A": 2.49, "height_over_the_edge's_row_A": -0.17, "most_displaced_atom_of_the_slab": "Mo, by 0.11 Å", "adatom's_Bader_charge_e": -1.01, "adatom's_Hirshfeld_moment_muB": 0.0, "cell's_moment_muB": 1.12, "change_in_the_work_function_eV": 0.06, "atoms_around_the_adatom_A": "Ir 0.00 0.00 0.00; Mo 1.08 0.71 -2.07; Mo -0.81 -1.87 -1.55; Mo -0.84 2.49 -0.25; Mo -1.74 0.68 -1.98; Mo 1.93 -1.80 -1.57; Mo 1.92 2.43 -0.29; Mo 0.08 -0.98 -3.96; Mo 0.07 3.22 -2.52"}, "saddle along the step's foot": {"energy_over_the_terrace_site_eV": 0.328, "nearest_neighbours_A": "1 Mo at 2.44, 1 Mo at 2.53, 1 Mo at 2.57", "distance_beyond_the_edge's_row_A": 2.55, "height_over_the_edge's_row_A": -0.05, "most_displaced_atom_of_the_slab": "Mo, by 0.15 Å", "adatom's_Bader_charge_e": -0.91, "adatom's_Hirshfeld_moment_muB": 0.0, "cell's_moment_muB": 1.07, "change_in_the_work_function_eV": 0.06, "adatom's_rough_share_of_the_motion_along_the_path": 0.91, "atoms_around_the_adatom_A": "Ir 0.00 0.00 0.00; Mo -0.43 0.76 -2.28; Mo 0.55 -1.79 -1.70; Mo 0.58 2.47 -0.43; Mo -2.15 -1.75 -1.70; Mo 2.36 0.72 -2.13; Mo -2.16 2.45 -0.43; Mo -3.11 0.73 -2.14; Mo 3.27 -1.76 -1.75; Mo 3.24 2.52 -0.40"}}, "clean_surface": {"work_function_eV": {"r²SCAN+rVV10": 4.47, "PBEsol": 4.47, "RPBE": 4.2}, "largest_Hirshfeld_moment_of_an_atom_muB": {"r²SCAN+rVV10": 0.27, "PBEsol": 0.0, "RPBE": 0.0}}, "free_atom": {"moment_muB": {"r²SCAN+rVV10": 3.0, "PBEsol": 3.0, "RPBE": 3.0}}, "notes_on_the_results": {"doubts": ["The clean slab is magnetic in r²SCAN+rVV10 (up to 0.27 μB on an atom), but not in PBEsol and RPBE. That magnetism may be an error of the functional, which its values then carry."]}, "run_times": ["r²SCAN+rVV10 relaxation of a bulk metal in the DFT code (1 atoms): 9 s on 8 vCPUs (AMD EPYC).", "r²SCAN+rVV10 relaxation of a clean slab (80 atoms): 1,062 s on 16 vCPUs (AMD EPYC).", "search for sites and paths on the learned potential PET-MAD-S v1.6.0 (81 atoms): 378 s on 8 vCPUs (Intel Xeon).", "r²SCAN+rVV10 single points that steer the search in the DFT code, 5 runs (81 atoms): 1,112 to 5,181 s each on 16 vCPUs (AMD EPYC, Intel Xeon).", "search for sites and paths on the learned potential PET-OMAD-S v1.0.0, corrected to the DFT points so far, 3 runs (81 atoms): 173 to 268 s each on 8 vCPUs (AMD EPYC, Intel Xeon).", "r²SCAN+rVV10 points that settle a minimum, and its search for lower states, in the DFT code, 3 runs (81 atoms): 2,301 to 4,176 s each on 16 vCPUs (AMD EPYC, AMD EPYC 9755, Intel Xeon).", "convergence of a site or saddle in the DFT code, with no result as it ran out of memory, 4 runs: 2,226 to 3,963 s each on 16 vCPUs (AMD EPYC 9755, Intel Xeon, Intel Xeon 6975P-C).", "r²SCAN+rVV10 points that settle a saddle, and its search for lower states, in the DFT code, 4 runs (81 atoms): 1,297 to 4,761 s each on 32 vCPUs (AMD EPYC, AMD EPYC 9755, Intel Xeon).", "r²SCAN+rVV10 single point of a clean slab, with the search for lower states, in the DFT code (80 atoms): 6,576 s on 16 vCPUs (Intel Xeon).", "r²SCAN+rVV10 states of a free atom in the DFT code (1 atoms): 242 s on 8 vCPUs (AMD EPYC).", "r²SCAN+rVV10 single points for the adatom's vibrations in the DFT code, 6 runs (81 atoms): 1,458 to 3,018 s each on 16 vCPUs (AMD EPYC, Intel Xeon).", "PBEsol relaxation of a bulk metal in the DFT code (1 atoms): 7 s on 8 vCPUs (AMD EPYC).", "PBEsol relaxation of a clean slab, 2 runs (80 atoms): 63 to 334 s each on 16 vCPUs (AMD EPYC).", "PBEsol single point of a clean slab, with the search for lower states, in the DFT code (80 atoms): 290 s on 16 vCPUs (AMD EPYC).", "PBEsol states of a free atom in the DFT code (1 atoms): 30 s on 8 vCPUs (AMD EPYC).", "PBEsol points that settle a minimum, and its search for lower states, in the DFT code, 3 runs (81 atoms): 542 to 883 s each on 16 vCPUs (AMD EPYC 9755, Intel Xeon).", "PBEsol points that settle a saddle, and its search for lower states, in the DFT code, 4 runs (81 atoms): 676 to 1,432 s each on 16 vCPUs (AMD EPYC, AMD EPYC 9755, Intel Xeon).", "RPBE relaxation of a bulk metal in the DFT code (1 atoms): 7 s on 8 vCPUs (AMD EPYC).", "RPBE relaxation of a clean slab, 2 runs (80 atoms): 54 to 359 s each on 16 vCPUs (AMD EPYC).", "RPBE single point of a clean slab, with the search for lower states, in the DFT code (80 atoms): 329 s on 16 vCPUs (AMD EPYC).", "RPBE states of a free atom in the DFT code (1 atoms): 49 s on 8 vCPUs (AMD EPYC).", "RPBE points that settle a minimum, and its search for lower states, in the DFT code, 3 runs (81 atoms): 536 to 1,297 s each on 16 vCPUs (AMD EPYC, AMD EPYC 9755, Intel Xeon).", "RPBE points that settle a saddle, and its search for lower states, in the DFT code, 4 runs (81 atoms): 1,451 to 3,451 s each on 16 vCPUs (AMD EPYC 9755, Intel Xeon)."]}